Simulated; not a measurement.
{"formula": "La3Cu4In2", "space_group": "C2/m", "property": "optical response and colour of a metal", "method": {"name": "r²SCAN", "program": "dft", "known_error": "In our tests on 21 metals, its reflectance near 633 nm missed the measured one by 4 percentage points in the median, but by 19 to 28 in copper, TiN and AuAl₂, and in an earlier test by 38 in VN."}, "notes": ["The spectrum is that of independent particles, without local fields or spin–orbit coupling. The free electrons' damping isn't calculated, but taken as 0.1 eV. The transitions between bands are smeared by 0.1 eV, and their lifetimes, which would smooth peaks and dips, are left out.", "A reflectance is a flat surface's at normal incidence, and the colour is that of its mirror reflection in daylight. They and ε are means over polarisations. The film is free-standing and has that mean ε, and the sunlight is AM1.5G. The sphere is far smaller than the wavelength, and a value for a range is a mean over photon energy.", "r²SCAN puts the filled d bands of Cu too high, so any transitions from them begin too low, in a true metal by some tenths of an eV. r²SCAN misplaces the f levels of La, so the transitions from or to them are unreliable.", "The lowest plasmon is taken as the first energy at which ε₁ rises through zero with an ε₂ under 2, or under 5 if that zero is sharp. The strongest peak of energy loss can lie far higher. Over 8 eV ε₁ often grazes zero, so the plasmon can be many eV wide, and another zero could have counted. Its energy hasn't been tested against measurement."], "structure": {"cell": {"a": 10.389, "b": 4.444, "c": 8.993, "beta": 95.72}, "sites": [["La", "2a", 0, 0, 0], ["La", "4i", 0.3717, 0, 0.6216], ["Cu", "4i", 0.0737, 0, 0.6237], ["Cu", "4i", 0.2771, 0, 0.9315], ["In", "4i", 0.3223, 0, 0.2253]], "relaxed_in": "r²SCAN", "starting_structure": "a calculated one from the Alexandria database"}, "values": {"unscreened_plasma_energy_of_free_electrons_eV": 3.02, "least_unscreened_plasma_energy_over_polarisations_eV": 2.42, "polarisation_of_plasmon_and_onset": "in the direction in which the crystal conducts best", "lowest_plasmon_eV": 11.84, "interband_onset_eV": null, "reflectance_percent": {"450 nm": 46, "550 nm": 56, "633 nm": 61, "650 nm": 61}, "permittivity_at_633_nm": {"ε1": -7.1, "ε2": 18}, "interband_ε2": {"0.5 eV": 76, "0.75 eV": 49, "1 eV": 34, "1.25 eV": 28, "1.5 eV": 24, "2 eV": 17, "3 eV": 8.8, "5 eV": 7.2}, "plasmonic_quality_−ε1/ε2_at_633_nm": 0.39, "colour_CIELAB": {"L*": 80, "a*": 0, "b*": 10, "C*": 10}, "sunlight_absorbed_by_an_opaque_piece_percent": 40, "daylight_through_a_10_nm_film_percent": 31, "width_of_hyperbolic_range_eV": 0.0, "absorption_of_a_small_sphere_in_water_um2_per_um3": {"400 to 700 nm": 23, "700 to 1350 nm": 5.3}, "mean_interband_ε2_from_800_to_2500_nm": 39}, "ground_state": {"method": "r²SCAN", "program": "dft", "energy_above_hull_meV_per_atom": 50, "magnetic_order": "none"}, "notes_on_the_results": {"notes": ["The free electrons' plasma energy is 3.02 eV (3.6 along b, 2.9 at 38° from c and 2.4 at 32° from a). The plasmon is given for light polarised in the direction in which the crystal conducts best. That polarisation's ε₁ first rises through zero at 3.62 eV, but with an ε₂ of 7.5 that is too damped to count as a plasmon. The lowest zero that is sharp, or has little loss, is the plasmon at 11.84 eV.", "For light polarised in the direction in which the crystal conducts best, the ε₂ of the transitions between bands is already over 1 at 0.3 eV, the lowest energy that is looked at, so no onset is given. A clear window, in which it stays under 1 just above the plasmon, is looked for only where the plasmon lies under 5 eV.", "At 633 nm, depending on the polarisation, the reflectance runs from 58 to 65%, a contrast of 7 points.", "The absorption of a small sphere of it in water has no strong, clear peak between 0.5 and 5 eV, but rises to 69 μm² per μm³ by 5 eV. The sphere's plasmon needs ε₁ near −3.5 and a small ε₂.", "From 2.80 eV to 4.58 eV, ε₁ is negative for one polarisation and positive for another, and that is the widest of several such stretches. But to count as hyperbolic it has to be larger in size than ε₂ in both, and no such range is 0.05 eV wide. Within that stretch it comes nearest at 3.05 eV, where ε is −2.2 + 8.4i at 37° from c and 2.6 + 9.8i at 32° from a."]}, "run_times": {"this_property": ["r²SCAN single point with independent-particle optics (9 atoms, 300 k-points, 164 bands, k·p interpolation between the k-points): 2.5 min on 4 vCPUs (AMD EPYC)."]}}